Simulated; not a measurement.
{"formula": "LaZrPd4Al2", "space_group": "P-6m2", "property": "relaxed structure and formation energy", "method": {"name": "r²SCAN", "program": "dft", "known_error": "On alloys and other crystals with few anions or none in our tests, it missed measured formation enthalpies by 0.05 eV per atom and volumes by 1.5% on average. Its competing phases and elements may have used any of our builds. Put on one zero, their energies agreed within 0.13 meV per atom in nine of ten, but about one magnetic run in fifty ended in another state."}, "notes": ["A learned potential took the relaxation's first steps, and DFT finished it. No distortion of lower symmetry was looked for, except any that an order of spins or orbitals brings, so the crystal may be unstable against one.", "The hull is built from a list of measured and predicted phases of these elements, in the same method. Most of those were relaxed by a learned potential and then loosely by DFT, which in a few left the potential's cell as it was.", "In our tests the cohesive energies of 22 transition metals missed by 0.4 eV per atom on average, and a compound carries its elements' errors in proportion.", "The states at the Fermi level are averaged over about 0.1 eV.", "A label such as Pd1 counts that element's sites, in the structure's order.", "Our list of phases has no other structure of this formula, so none was compared."], "values": {"formation_energy_eV_per_atom": -0.852, "energy_above_hull_meV_per_atom": 28, "cohesive_energy_eV_per_atom": 5.0, "band_gap_eV": 0.0, "states_at_fermi_level_per_eV_per_atom": 0.71, "unenhanced_sommerfeld_coefficient_mJ_per_K2_per_mol_of_atoms": 1.66, "density_g_per_cm3": 7.82, "volume_Å3_per_atom": 18.84, "magnetic_order": "none", "dimensions_of_bonding": 3, "is_polar": false, "nearest_neighbours_Å": {"Pd–Al": 2.59, "Zr–Pd": 2.8, "La–Pd": 3.08}, "neighbours": {"La": "8 Pd (6 at 3.08 and 2 at 3.16 Å) and 6 Al at 3.59 Å", "Zr": "8 Pd (2 at 2.80 and 6 at 2.89 Å) and 6 Al at 3.22 Å", "Pd1": "3 Al at 2.59 Å, 4 Pd (1 at 2.83 and 3 at 2.87 Å), 3 Zr at 2.89 Å and 1 La at 3.16 Å", "Pd2": "3 Al at 2.64 Å, 1 Zr at 2.80 Å, 3 Pd at 2.87 Å and 3 La at 3.08 Å", "Al": "6 Pd (3 at 2.59 and 3 at 2.64 Å), 3 Zr at 3.22 Å and 3 La at 3.59 Å"}, "lowest_mixture_of_other_formulas": [{"formula": "LaPd2Al", "space_group": "Pnma", "share_of_atoms": 0.5, "formation_energy_eV_per_atom": -0.905, "structure_is_by_analogy": true}, {"formula": "Pd2ZrAl", "space_group": "P6_3/mmc", "share_of_atoms": 0.5, "formation_energy_eV_per_atom": -0.855, "structure_is_from": "OQMD"}], "energy_above_that_mixture_meV_per_atom": 28}, "structure": {"cell": {"a": 4.361, "c": 9.151}, "sites": [["La", "1a", 0, 0, 0], ["Zr", "1d", "1/3", "2/3", 0.5], ["Pd", "2g", 0, 0, 0.3453], ["Pd", "2h", "1/3", "2/3", 0.1939], ["Al", "2i", "2/3", "1/3", 0.28]], "relaxed_in": "r²SCAN", "before_relaxation": {"source": "a calculated one from the Open Quantum Materials Database", "space_group": "P-6m2", "cell": {"a": 4.378, "c": 9.132}, "sites": [["La", "1a", 0, 0, 0], ["Zr", "1d", "1/3", "2/3", 0.5], ["Pd", "2g", 0, 0, 0.3447], ["Pd", "2h", "1/3", "2/3", 0.1898], ["Al", "2i", "2/3", "1/3", 0.2767]]}}, "notes_on_the_results": {"notes": ["The formation energy is relative to double hcp La, ω-Zr (lower in r²SCAN than its usual form), fcc Pd (ferromagnetic in r²SCAN, unlike the real metal; the moments lower that metal by about 10 meV per Pd atom) and fcc Al.", "No lower state came from starting with parallel spins."]}, "run_times": {"relaxation_and_ground_state": ["The learned potential PET-MAD, first guess at the structure, which DFT may not use (8 atoms): 11 s on 4 vCPUs (AMD EPYC).", "r²SCAN single point, 5 runs (8 atoms): from 17 s (81 k-points, spin-polarised) to 36 s (256 k-points, spin-polarised, light settings) on 4 vCPUs (AMD EPYC), summing to 1.9 min.", "r²SCAN relaxation (8 atoms, 324 k-points, 5 steps): 26 s on 4 vCPUs (AMD EPYC).", "r²SCAN single point with band energies (8 atoms, 405 k-points, bands at 128 k-points): 29 s on 4 vCPUs (AMD EPYC).", "Together these used 12 vCPU-minutes."]}}